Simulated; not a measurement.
{"molecule": "Hf(NCO)", "what": "The cross section and rate for the ionisation of (isocyanato)hafnium by electrons, with its polarisability, in the gas", "formula": "CHfNO", "ligands": {"NCO": "isocyanato"}, "about": "Each species is calculated as one molecule in vacuum, in its lowest form found. Molecules are chosen to fill series, and some have never been made.", "series": ["The ions of M(NCO), in the gas", "The ions of HfX, in the gas", "The ions of Hf(NCO)ₙ, in the gas"], "method": {"structure": "The lowest form found of the neutral, a doublet, from starts that the learned potential OrbMol-v2 proposed. It was relaxed in ωB97X-D3(BJ), in PySCF.", "cross_section": "The binary-encounter-Bethe (BEB) model of Kim and Rudd (Phys. Rev. A 50, 3954), a formula with no fitted constant, on the binding and kinetic energies of Hartree–Fock orbitals from PySCF 2.15.1. Those are in def2-TZVP. The level with the largest share (84%) of the orbital that ωB97X-D3(BJ)'s ion lacks is moved to ωB97M-V's vertical ionisation energy, as is any that lies above that, and the others keep Hartree–Fock's energies, which are often too deep. The rates depend strongly on those levels, so they're rougher than the peak. It's the total over all the ions that a collision gives, but leaves out excitation followed by autoionisation. Orbitals of like energies are listed together. Atoms beyond Ne have that basis uncontracted, and SBKJC core potentials, after Huo and Kim (Chem. Phys. Lett. 319, 576). Ionisation from those cores is left out.", "on_G₀W₀'s_levels": "The same sum, on ωB97X-D3(BJ)'s orbitals in that basis, with their binding energies from PySCF's G₀W₀ (density-fitted, by analytic continuation), and with no level moved. Each estimates a band of the photoelectron spectrum, without spin–orbit coupling, though beyond about 20 eV a real band often breaks up into satellites. Levels that DFT puts deeper than 40 eV only keep DFT's energies, and are marked so. A level's make-up is Löwdin's, in the free atoms' orbitals. Each spin has levels of its own, which only roughly stand for the ion's multiplets.", "dipole_and_polarisability": "ωB97M-V without its VV10 term, in PySCF, with all electrons in x2c-TZVPPall and diffuse functions. The polarisability is the electronic part alone, from the dipole in small static fields."}, "checks_against_measurements": ["On 1 measured peak cross section of a transition metal's compound, BEB on Hartree–Fock's levels is off by 0.30 Å² (2.0%), but that is too few to judge. BEB on G₀W₀'s levels is off by 9.7%.", "The rates, and the cross sections away from the peak, aren't checked.", "On 23 measured first photoelectron bands of transition metals' compounds (mostly closed shells), G₀W₀ is off by a mean of 0.25 eV (2.6%) and at most 0.7 eV, which passes the limit of 5% that was set beforehand. Their deeper levels aren't checked.", "On 16 measured polarisabilities (of hydrides, halides, three metallocenes and OsO4), ωB97M-V is off by a mean of 0.31 Å³ (3.6%), which passes the limit of 6% that was set beforehand, as do its trends. It had no case like this one, so this counts as unchecked."], "doubts": ["Some of these results are doubtful; see the notes after them."], "vertical_ionisation_energy_eV": {"ωB97M-V": 6.95, "PBE0-D3(BJ)": 6.89, "r²SCAN-D4": 6.79, "B2GP-PLYP-D3(BJ)": 6.93, "CCSD(T)": 7.02}, "Hartree–Fock_orbitals_[binding_eV,kinetic_eV,electrons]": [[6.6, 9.8, 1, "moved to the ionisation energy"], [7.8, 15.7, 1], [8.5, 34.9, 1, "moved to the ionisation energy"], [12.2, 48.1, 4], [17.5, 46.8, 4], [18.5, 56.4, 2], [20.3, 68.8, 2], [33.4, 59.9, 2], [39.9, 75.3, 2], [44.1, 44.3, 2], [45.8, 43.2, 4], [82.0, 33.1, 2], [310.2, 435.9, 2], [423.6, 601.8, 2], [560.8, 794.4, 2]], "BEB_cross_section_Å²": {"8 eV": 0.513, "10 eV": 1.74, "12 eV": 2.74, "15 eV": 4.19, "20 eV": 5.99, "30 eV": 8.31, "50 eV": 9.77, "70 eV": 9.95, "100 eV": 9.49, "200 eV": 7.47, "500 eV": 4.41, "1000 eV": 2.68}, "its_peak": {"eV": 64, "Å²": 9.96}, "BEB_rate_coefficient_for_Maxwellian_electrons_m³_per_s": {"kT = 2 eV": {"value": 1.7e-15, "with_the_methods'_highest_and_lowest_ionisation_energies": [1.6e-15, 1.9e-15]}, "kT = 3 eV": {"value": 7.6e-15, "with_the_methods'_highest_and_lowest_ionisation_energies": [7.4e-15, 8.2e-15]}, "kT = 5 eV": {"value": 2.9e-14, "with_the_methods'_highest_and_lowest_ionisation_energies": [2.9e-14, 3.1e-14]}, "kT = 10 eV": {"value": 1e-13, "with_the_methods'_highest_and_lowest_ionisation_energies": [9.9e-14, 1e-13]}}, "on_G₀W₀'s_levels": {"G₀W₀_levels_[binding_eV,kinetic_eV,electrons,make-up]": [[6.7, 34.0, 1, "95% Hf 5d"], [7.0, 12.5, 1, "86% Hf 6s"], [7.6, 14.5, 1, "82% Hf 6s"], [11.4, 51.3, 4, "56% N 2p, 36% O 2p"], [15.9, 46.4, 4, "43% O 2p, 37% C 2p"], [16.4, 58.5, 2, "43% N 2p, 25% O 2p"], [17.8, 68.5, 2, "44% O 2p"], [28.5, 61.4, 2, "44% N 2s, 26% C 2p"], [33.9, 76.5, 2, "55% O 2s"], [40.8, 44.0, 2, "100% Hf 5p", "DFT's"], [41.8, 43.4, 4, "98% Hf 5p", "DFT's"], [73.9, 33.7, 2, "99% Hf 5s", "DFT's"], [283.4, 435.2, 2, "99% C 1s", "DFT's"], [392.3, 601.2, 2, "100% N 1s", "DFT's"], [524.3, 793.7, 2, "100% O 1s", "DFT's"]], "BEB_cross_section_Å²": {"8 eV": 0.566, "10 eV": 1.79, "12 eV": 2.89, "15 eV": 4.42, "20 eV": 6.55, "30 eV": 9.07, "50 eV": 10.7, "70 eV": 10.9, "100 eV": 10.4, "200 eV": 8.19, "500 eV": 4.82, "1000 eV": 2.93}, "its_peak": {"eV": 64, "Å²": 11.0}, "BEB_rate_coefficient_for_Maxwellian_electrons_m³_per_s": {"kT = 2 eV": 1.8e-15, "kT = 3 eV": 8.1e-15, "kT = 5 eV": 3.1e-14, "kT = 10 eV": 1.1e-13}, "agreement": "Its first level, at 6.70 eV, is 2% below ωB97M-V's vertical ionisation energy without its spin–orbit shift. Its peak is 10% above that on Hartree–Fock's levels, and its rate at kT = 3 eV is 6% above theirs."}, "in_ωB97M-V": {"dipole_moment_D": 2.5, "mean_polarisability_Å³": 16.1}, "atoms_in_ωB97X-D3(BJ)_Å": "Hf 0.000 0.000 0.000; O -0.747 -4.005 1.611; C -0.544 -2.942 1.180; N -0.334 -1.843 0.733", "notes_on_the_results": {"doubts": ["In ωB97M-V, Hf(NCO)⁺ at the neutral's structure is a mixture of spins (⟨S²⟩ is 0.37, against 0.00 for a pure singlet), and no energy is corrected for that."]}, "run_times": ["ωB97X-D3(BJ) relaxations of a neutral species, with its vibrations, and its single points in four functionals and with spin–orbit coupling, and its ions at that structure, its Hartree–Fock orbitals and its dipole in small fields, in PySCF (4 atoms): 1,331 s on 4 vCPUs (AMD EPYC).", "ωB97X-D3(BJ) single points of a neutral and its cation, with the neutral's Hartree–Fock orbitals and G0W0 levels, in PySCF (4 atoms): 28 s on 4 vCPUs (AMD EPYC)."]}